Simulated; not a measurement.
{"formula": "Sr2ScNi3As4", "space_group": "P-4m2", "property": "Bader charges", "method": {"name": "r²SCAN, with Bader's analysis of the density", "program": "our DFT code", "known_error": "In our tests on over 100 crystals, our DFT code's and VASP's mean charges of an element differed by 0.01 e in the median, and by about 0.3 e at most, in perchlorates, where our DFT code's match a calculation with all the electrons."}, "notes": ["Sites are numbered by element in the order of the structure's list, and are given only where an element's atoms differ by 0.05 e or more.", "A Bader charge is not an oxidation state: in a salt it's usually smaller, and in an alloy it also counts how the atoms share the space.", "Our own script averages the atoms' charges, and gives any maximum of the density on a bond between two like atoms of a non-metal or metalloid to those atoms.", "Electrons between the atoms, as in an electride, count as an atom's unless the density has a maximum there."], "values": {"mean_charges_e": {"Sr": 1.39, "Sc": 1.54, "Ni": -0.17, "As": -0.95}, "charges_of_unlike_sites_e": {"Ni1": -0.3, "Ni2": -0.11, "As1": -0.49, "As2": -0.48, "As3": -1.41}, "mean_basin_volumes_Å3": {"Sr": 17.7, "Sc": 11.6, "Ni": 15.3, "As": 23.7}}, "structure": {"cell": {"a": 4.262, "c": 10.336}, "sites": [["Sr", "2g", 0, 0.5, 0.269], ["Sc", "1a", 0, 0, 0], ["Ni", "1b", 0.5, 0.5, 0], ["Ni", "2g", 0, 0.5, 0.605], ["As", "1c", 0.5, 0.5, 0.5], ["As", "1d", 0, 0, 0.5], ["As", "2g", 0, 0.5, 0.8509]], "relaxed_in": "r²SCAN", "starting_structure": "a calculated one from the Alexandria database"}, "ground_state": {"method": "r²SCAN", "program": "our DFT code", "energy_above_hull_meV_per_atom": 93, "magnetic_order": "none"}, "run_times": {"this_property": ["Our DFT code, r²SCAN single point with Bader charges (10 atoms, 486 k-points): 77 s on 4 vCPUs (Intel Xeon)."]}}